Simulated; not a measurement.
{"formula": "SrRhAuGa2", "space_group": "P4/nmm", "property": "Mössbauer parameters", "of": {"nucleus": "197Au"}, "method": {"name": "r²SCAN", "program": "dft", "known_error": "Those of linear gold(I) were 11 to 38% too small, and those of square-planar gold(III) up to 1.9 mm/s off, most of all where the measured one is near zero."}, "notes": ["Spin–orbit coupling is left out, which can move the gradients at and beside Au. In our tests it moved some heavy elements' by next to nothing, and Bi's in Bi₂Se₃ by over half.", "The line was fitted to shifts from −1.47 to +2.45 mm/s, so one outside that range may be further off."], "structure": {"origin_choice": 2, "cell": {"a": 4.376, "c": 10.542}, "sites": [["Sr", "2c", 0.25, 0.25, 0.2346], ["Rh", "2a", 0.75, 0.25, 0], ["Au", "2c", 0.25, 0.25, 0.6395], ["Ga", "2b", 0.75, 0.25, 0.5], ["Ga", "2c", 0.25, 0.25, 0.8912]], "relaxed_in": "r²SCAN", "starting_structure": "a calculated one from the Open Quantum Materials Database"}, "values": {"sites": {"Au": {"isomer_shift_mm_per_s": null, "quadrupole_splitting_mm_per_s": -0.61, "Vzz_1e21_V_per_m2": -5.74, "asymmetry": 0, "Vzz_axis": "along c (towards a neighbouring Ga)"}}}, "ground_state": {"method": "r²SCAN", "program": "dft", "energy_above_hull_meV_per_atom": 15, "magnetic_order": "none"}, "notes_on_the_results": {"notes": ["The parameters are for atoms at rest. Velocities are for the γ ray of 77.3 keV. The splitting has the sign of eQVzz, for the ground level's tabulated quadrupole moment Q of +547 mb (Stone, IAEA, INDC(NDS)-0833, 2021).", "At Au the isomer shift comes out as +5.09 mm/s.", "At Au, a coarser mesh of k-points changes the quadrupole splitting by 0.04 mm/s.", "By Löwdin's projections in the DFT code, Au's d orbitals hold 9.56 electrons, and dxy + dx²−y² − (dxz + dyz)/2 − dz² is −0.01, with z along the axis of Vzz. These counts move charge from anions to cations, so they compare only between sites with like neighbours, and to about 0.03 electron. A positive imbalance makes Vzz more positive, but uneven p orbitals, which aren't counted, often outweigh it.", "The isomer shift is against a source in Pt, from the density at the nucleus by a straight line that is fitted to the measured shifts of 12 sites. It misses those by nearly a fifth of their range, so the shift isn't given as a value."]}, "run_times": {"this_property": ["r²SCAN single point with electric field gradients (10 atoms, 1,960 k-points): 3.2 min on 4 vCPUs (Intel Xeon).", "r²SCAN single point with electric field gradients on a coarser k-mesh as a check (10 atoms, 968 k-points): 19 s on 4 vCPUs (Intel Xeon).", "r²SCAN single point (10 atoms, 432 k-points): 26 s on 4 vCPUs (AMD EPYC).", "Together these used 16 vCPU-minutes."]}}